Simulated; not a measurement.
{"formula": "Co2(SO4)3", "space_group": "P-1", "property": "refractive index and optical absorption", "method": {"name": "r²SCAN+U by independent particles, moved to HSE06's gap, without excitons, local fields, phonons or spin–orbit coupling", "program": "dft", "known_error": "We have no test on magnets, and in our tests on 54 other crystals with direct gaps over 1.2 eV, it missed the refractive index measured below the gap by 3% on average."}, "notes": ["In a magnet one shift for all transitions is crude, and those within an ion's own shell, which colour many such crystals, are missing.", "The onsets share the error of HSE06's gap. In our tests on 44 magnetic insulators of 3d metals, HSE06 missed the measured gap, mostly an edge of absorption, by 0.7 eV on average, and was usually too wide.", "Coordinates of k are in the reciprocal axes of the conventional cell.", "The remaining notes are on the crystal's structure and ground state.", "In our tests on oxides, the gap in r²SCAN with a U missed measured ones by 0.5 eV on average, and was about as often too wide as too narrow.", "r²SCAN+U can choose the wrong magnetic order, or give one to a crystal that really has none.", "With a U, an order of the d orbitals can distort a crystal far more than it really does."], "structure": {"cell": {"a": 8.097, "b": 8.165, "c": 8.714, "alpha": 62.54, "beta": 63.46, "gamma": 60.75}, "sites": [["Co", "2i", 0.1419, 0.1437, 0.0688], ["Co", "2i", 0.3524, 0.3517, 0.4528], ["S", "2i", 0.0373, 0.7463, 0.2518], ["S", "2i", 0.2463, 0.5506, 0.7441], ["S", "2i", 0.4641, 0.0337, 0.2488], ["O", "2i", 0.016, 0.7984, 0.0722], ["O", "2i", 0.1178, 0.7488, 0.7604], ["O", "2i", 0.1232, 0.8749, 0.2384], ["O", "2i", 0.1605, 0.2191, 0.6142], ["O", "2i", 0.1644, 0.5374, 0.3003], ["O", "2i", 0.1993, 0.3975, 0.9117], ["O", "2i", 0.221, 0.5392, 0.5916], ["O", "2i", 0.2657, 0.1268, 0.2198], ["O", "2i", 0.3839, 0.9801, 0.924], ["O", "2i", 0.4551, 0.5242, 0.7066], ["O", "2i", 0.4767, 0.8361, 0.3821], ["O", "2i", 0.4838, 0.1587, 0.3126]], "relaxed_in": "r²SCAN+U (U = 2.3 eV on Co)", "starting_structure": "a guess, made by putting other elements into another crystal's structure, and relaxing or resizing it with learned potentials"}, "values": {"refractive_index_at_long_wavelengths": 1.92, "electronic_permittivity": 3.69, "refractive_index_at_589_nm": 2.13, "refractive_index_at_589_nm_by_polarisation": {"nearly perpendicular to the ac plane": 1.98, "at 38° from c": 2.14, "at 13° from a": 2.27}, "birefringence_at_long_wavelengths": 0.167, "birefringence_at_589_nm": 0.282, "abbe_number": null, "onset_of_direct_absorption_at_1_per_μm_eV": 2.59, "onset_above_band_gap_eV": 0.04, "onset_of_direct_absorption_at_10_per_μm_eV": 2.71, "direct_absorption_at_589_nm_per_μm": 0, "efficiency_of_an_ideal_solar_cell_0.5_μm_thick_by_direct_absorption_percent": 10.7}, "ground_state": {"method": "r²SCAN+U", "program": "dft", "energy_above_hull_meV_per_atom": 29, "magnetic_order": "antiferromagnetic", "kind_of_order_is_decided_in_this_method": false}, "notes_on_the_results": {"notes": ["Every transition is moved up by 1.27 eV, which makes the least direct gap 2.59 eV, as in HSE06. The band gap in HSE06 is 2.54 eV, and without phonons nothing is absorbed between the two.", "The transition across r²SCAN+U's least direct gap, at the zone-boundary point k = (0.5, 0.5, 0), is weak: its Kane energy 2|p|²/m is 0.01 eV, as a mean over polarisations. No transition at that point up to 3.0 eV higher has a mean Kane energy of 1 eV.", "The polarisations' onsets lie close together: their spread, from where one reaches 1 per μm to where all do, is 0.03 eV.", "Up to 10 eV, the mean ε₂, smoothed by 0.1 eV, has peaks of 4.2 at 2.9 eV, 1.6 at 5.5 eV and 0.76 at 6.6 eV.", "The mean index rises by 0.4741 from 656 to 486 nm, for an Abbe number of 2.4, which doesn't count, since the crystal absorbs at or near those wavelengths.", "Sunlight (AM1.5G) offers 5.7 mA/cm² above the band gap of 2.54 eV, of which a film 500 nm thick on a mirror, with no reflection at its front, absorbs 5.2. With only the radiative loss of a perfect absorber with that gap, a film's efficiency would be 10.7%.", "The remaining notes are on the crystal's structure and ground state.", "The crystal's relaxation began in space group R-3 with 34 atoms in the primitive cell, and didn't keep that symmetry."]}, "run_times": {"this_property": ["HSE06 single point with band energies (34 atoms, 3×3×3 k-mesh, bands at 9 k-points, spin-polarised): 3.6 min on 32 vCPUs (Intel Xeon).", "r²SCAN+U single point with independent-particle optics (34 atoms, 120 k-points, 60-point k-mesh for the optics, 239 bands, k·p interpolation between the k-points, spin-polarised): 8.0 min on 16 vCPUs (Intel Xeon).", "r²SCAN+U single point with independent-particle optics (34 atoms, 120 k-points, 1 k-point for the optics, 63 empty bands, spin-polarised): 9.8 min on 16 vCPUs (Intel Xeon).", "Together these used 6.6 vCPU-hours."]}}